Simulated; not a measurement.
{"formula": "NaTb(SO4)2·H2O", "space_group": "P3_121", "property": "surface energy and band edges", "of": {"face": "(1 0 -1 0)", "terminations": ["O, with 3 O at 0.26 Å beneath it as cut", "O, with O at 0.10 Å and O at 0.65 Å beneath it as cut"]}, "method": {"name": "r²SCAN on a slab, with HSE06 for the band edges that are marked so", "program": "our DFT code", "known_error": "In our tests on ten faces, ionisation energies were on average 0.4 eV off in HSE06 and 0.8 in r²SCAN, and up to 1.1 and 1.7 too low (MgO), and seven faces' affinities 0.3 and 0.4 eV off on average, and up to 0.9 and 1.2; the surface energy is untested."}, "notes": ["The band edges are the crystal's own, and leave out the face's states in the gap, which either side may hold.", "The cut breaks 5.8 Tb–O (2.37 to 2.40 Å) and 4.6 Na–O (2.37 to 2.41 Å) bonds per nm², besides 2.3 H···O (2.22 Å) hydrogen bonds, for the two new faces together.", "The slab's two sides differ, so its energy and stress are their means, and any pair of numbers is in the order of the terminations.", "The band edges leave out the 4f levels of Tb, which may really lie in the gap and set the ionisation energy or the affinity.", "The slab is bare and stoichiometric. A learned potential (PET-OMat) chose its cut and starting positions, from which r²SCAN relaxed it, with its middle held. A reconstruction may have been missed.", "The remaining notes are on the crystal's structure and ground state.", "Tb is calculated as trivalent, with its 4f electrons held in the core, so their moment and levels are left out. Its PAW file is pslibrary's, regenerated with an added f projector that was set by agreement with VASP.", "Tb's filled 4f level can really lie above the anions' bands, and narrow the gap greatly.", "The gap in r²SCAN is usually too narrow, unless a real 4f level lies inside it."], "caution": "Some of these results are doubtful; see the notes after them.", "values": {"mean_surface_energy_J_per_m2": 0.39, "ionisation_energy_eV": [8.05, 8.16], "electron_affinity_eV": [1.37, 1.48], "ionisation_energy_hse06_eV": [8.93, 9.04], "electron_affinity_hse06_eV": [1.06, 1.18], "filled_surface_states_above_valence_top_eV": 0.41, "empty_surface_states_below_conduction_bottom_eV": 0.39, "mean_tensile_surface_stress_averaged_over_directions_N_per_m": 0.5, "outer_atoms_move_out_from_slab_middle_A": [{"O": -0.33}, {"O": -0.01}]}, "structure": {"cell": {"a": 6.848, "c": 12.687}, "sites": [["Na", "3a", 0.4733, 0, "1/3"], ["Tb", "3b", 0.4369, 0, "5/6"], ["H", "6c", 0.0425, 0.9506, 0.5432], ["S", "6c", 0.014, 0.4567, 0.4074], ["O", "3b", 0.0878, 0, "5/6"], ["O", "6c", 0.126, 0.3846, 0.9947], ["O", "6c", 0.1274, 0.6209, 0.8503], ["O", "6c", 0.1332, 0.6485, 0.3339], ["O", "6c", 0.1725, 0.414, 0.4682]], "relaxed_in": "r²SCAN", "starting_structure": "a calculated one from the Materials Project", "slab": {"atoms": 135, "thickness_A": 17.8, "surface_cell": {"a": 6.85, "b": 12.69, "gamma": 90.0}}}, "ground_state": {"method": "r²SCAN", "program": "our DFT code", "energy_above_hull_meV_per_atom": 0, "magnetic_order_without_4f_moments": "none"}, "notes_on_the_results": {"notes": ["Relaxing moves O atoms by up to 1.8 Å, so the values are of a face that has rearranged, and may no longer end as it was cut.", "The gap is wider than any in our tests, so the band edges may be off by more than in those.", "Another cut of this face gives 0.35 J/m², as the mean of its two sides."]}, "run_times": {"this_property": ["The learned potential PET-OMat, first guess at the structure, which DFT may not use (45 atoms): 14 s on 4 vCPUs (AMD EPYC).", "The learned potential PET-OMat, screening and relaxations of candidate slabs, 6 runs: from 8 s (at most 128 atoms) to 28 min (at most 200 atoms, 8 faces) on 16 vCPUs (AMD EPYC), summing to 61 min.", "Our DFT code, r²SCAN single point, 22 runs: from 16 s (90 atoms, 2 k-points, cell with vacuum) to 8.6 min (135 atoms, 32 k-points, cell with vacuum) on 16 vCPUs, summing to 50 min.", "Our DFT code, r²SCAN single point, 4 runs (45 atoms): from 76 s (32 k-points) to 1.7 min (30 k-points) on 4 vCPUs (Intel Xeon), summing to 5.9 min.", "Our DFT code, r²SCAN relaxation in a fixed cell, 8 runs (cell with vacuum): from 57 s (90 atoms, 6 k-points, 12 steps) to 8.4 min (270 atoms, 4 k-points, 9 steps) on 16 vCPUs, summing to 29 min.", "Our DFT code, r²SCAN single point with band energies, 4 runs (cell with vacuum): from 3.9 min (135 atoms, 6 k-points, bands at 17 k-points) to 13 min (270 atoms, 4 k-points, bands at 14 k-points) on 16 vCPUs (Intel Xeon), summing to 31 min.", "Our DFT code, r²SCAN single point with band energies (45 atoms, 18 k-points, bands at 1 k-point): 36 s on 4 vCPUs (Intel Xeon).", "Our DFT code, HSE06 single point with band energies (45 atoms, 18 k-points, bands at 1 k-point): 3.9 min on 16 vCPUs (Intel Xeon).", "Our DFT code, HSE06 single point, 2 runs (90 atoms, 2 k-points, cell with vacuum): 12 to 18 min each on 16 vCPUs.", "Our DFT code, HSE06 single point, 2 runs (180 atoms, 2 k-points, cell with vacuum): 1.7 to 2.1 h each on 32 vCPUs (Intel Xeon).", "Together these used 177 vCPU-hours.", "These runs were for 6 cuts of its faces together."]}}